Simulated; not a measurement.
{"material": "amorphous SiO₂/largely crystalline HfO₂ with an oxide layer of Dy, at 10.9×10¹⁴ cations/cm²", "family": "thinner and thicker dipole layers between amorphous silica and largely crystalline hafnia", "design": {"dopant": "Dy", "codopant": null, "share": 50, "cations": 12}, "added_cations_1e14_per_cm2": {"Dy": 10.88}, "method": "Learned potentials made this structure. NEP89 quenched the two films, and PET-MAD relaxed them, and then, with every mass set to 25 u, melted the middle of the stack at 5000 K, held it at 3200 K for 4.5 ps, cooled it to 1400 K in 9 ps and then to 100 K, and relaxed it. r²SCAN in our DFT code at 500 eV (PAW, Γ point, dipole correction) then relaxed it for up to 12 steps, towards 0.12 eV/Å. Atoms tagged 0 stayed where the potentials put them, and those tagged 2 moved as one body. The undoped stacks' and crystalline oxides' values were calculated beforehand in our DFT code, with the same PAW files. A threshold shift is the vacuum step of a blank, which is the same stack with a layer of HfO₂, less this stack's. The learned potential is poor for open 4f shells, so it melted Y in place of Dy, and only the DFT relaxation tells the two apart. There Dy is trivalent, with its 4f electrons held in the core, so their levels are left out of the gap. The blank's layer has as many cations as this one. What HSE06 adds to the blank is taken from a blank with eight. No cell was tested for whether bonds still join the silica to the hafnia.", "check_against_measurements": "At this dose the method failed its check. With La, Al and Y, mean shifts from the blank were 0.37 V off, where predicting no shift gives 0.29, though the three came out in the measured order. From the stack with no layer, which wasn't the check's zero, they were 0.20 V off. The measured values were interpolated or scaled from other doses, and the other elements and quantities are unchecked at this one. Measured with Dy alone, in other stacks: about −0.25 V from a 1 nm cap, of which an unknown share reached the interface (Van Elshocht et al., Journal of Vacuum Science and Technology B 27, 209, 2009).", "limits": "There is no silicon channel, gate metal or fixed charge, and the layer was put at the interface by hand. The potentials have no explicit long-range electrostatics. PET-MAD's energies favour large dipoles more than r²SCAN's do, so it probably exaggerates differences between layers. The slab's free faces can set its gap. The melt's height is fixed by an assumed volume for each oxide, which the added thickness mostly repeats.", "note": "This is one small glass. Its step scatters from glass to glass by 0.6 to 1.2 V, depending on the layer, so only the mean of many is a prediction. A state's shares are as our DFT code divides it among the atoms, and another division would give other shares.", "caution": "Some of these results are doubtful; see the notes after them.", "zero_of_the_shifts": "The blank only adds HfO₂ to HfO₂, which should shift nothing, yet its vacuum step lies 0.41 ± 0.05 V from that of the stack with no layer, for an unknown cause. So the zero of these shifts is unsure by about that much, and those from the blank were mostly more negative than the measured ones.", "threshold_shift_of_all_cells_V": {"mean": -0.648, "standard_error": 0.07, "cells": 127, "mean_from_the_stack_with_no_layer": -0.243}, "r2SCAN": {"vacuum_step_hafnia_less_silica_eV": -1.371, "slab_gap_eV": 3.633, "highest_filled_state_shares": {"O": 0.94, "Si": 0.0, "Hf": 0.01, "Dy": 0.05}, "lowest_empty_state_shares": {"O": 0.39, "Si": 0.0, "Hf": 0.61, "Dy": 0.0}, "threshold_shift_V": -0.457, "largest_force_left_eV_per_angstrom": 0.446, "dopants": {"Dy": {"effective_coordination_number": 5.53, "oxygen_bond_angstrom": 2.257, "share_of_its_oxygens_on_Si": 0.41, "share_of_its_oxygens_on_Hf": 0.51}}, "Si_O_Si_bridges": 41, "oxygens_on_one_Si": 14, "O_O_bonds": 0}, "structure_from_the_learned_potentials": {"cell_angstrom": [10.5, 10.5, 31.0], "elements": "O Si O O O O Si O O O Si O O O Si O O Si O Si O Si O O O Si O Si Si O Si Si O O O O Si O O O O O Si O O O O O Si Si Si Si O O O O O O O O Si O O Si Si Si O O Si O Si O O Hf O Hf Hf Hf Hf O Hf O Hf Hf O O Hf O Hf O Hf O Hf O O Hf O O O Hf O Hf O O O O O O O O O O Hf O O O O O O O O O O O Hf Hf Hf O Hf O O Hf O O O O Hf O Hf O Hf O O O Dy O O O Dy O Dy Dy O O Dy O Dy Dy Dy O O O Dy O O O O Dy O O O Dy O Dy", "tags": "010100001001101001000101011101000010001111011110110101011011111010010011112211221221121212112222111112212221122121222111122212211112121112222121111111111111111111111111111111", "positions_angstrom": [[2.121, 7.28, 5.448], [6.89, 8.759, 10.04], [10.264, 1.556, 8.183], [5.26, 4.65, 13.999], [2.691, 8.242, 7.938], [8.355, 8.876, 7.003], [4.831, 10.38, 6.332], [0.05, 10.174, 6.223], [7.494, 3.291, 11.098], [6.27, 8.581, 8.571], [0.687, 0.964, 6.96], [3.628, 9.784, 12.342], [1.506, 2.588, 10.093], [10.127, 7.461, 5.819], [2.071, 6.592, 11.335], [0.096, 8.623, 8.235], [5.405, 4.219, 6.598], [4.596, 5.344, 10.296], [1.073, 3.748, 7.788], [0.381, 2.865, 8.942], [3.674, 9.359, 5.754], [8.941, 3.914, 11.071], [3.021, 3.514, 5.925], [8.35, 9.477, 10.08], [0.8, 4.905, 5.464], [5.675, 5.993, 13.088], [7.286, 6.285, 13.173], [4.746, 3.684, 15.276], [0.868, 6.426, 6.032], [5.569, 5.218, 11.612], [1.425, 3.586, 6.213], [3.498, 0.993, 8.555], [4.831, 1.484, 5.858], [4.603, 10.494, 7.924], [8.622, 0.336, 12.228], [6.742, 6.724, 6.841], [9.913, 8.779, 6.773], [4.023, 2.496, 8.157], [3.478, 0.596, 10.135], [0.607, 2.392, 16.315], [7.959, 1.999, 14.004], [9.02, 5.516, 11.396], [6.857, 8.356, 7.085], [3.737, 3.953, 10.434], [1.881, 7.253, 12.81], [9.705, 3.687, 9.663], [7.088, 7.3, 10.738], [1.055, 6.288, 7.651], [1.338, 7.108, 14.434], [8.158, 6.805, 11.879], [1.317, 7.613, 8.541], [9.316, 9.574, 11.407], [0.813, 2.128, 5.81], [0.353, 9.968, 11.321], [2.126, 0.716, 7.702], [5.123, 1.367, 11.987], [3.591, 6.558, 10.7], [6.137, 9.443, 6.089], [9.74, 3.026, 12.261], [1.272, 7.34, 10.134], [4.581, 0.062, 11.285], [2.314, 2.755, 12.513], [4.803, 7.233, 13.422], [5.452, 5.758, 7.212], [9.181, 1.644, 13.01], [3.242, 7.932, 6.42], [4.287, 6.706, 6.605], [5.769, 9.612, 10.807], [4.372, 2.923, 6.614], [5.309, 5.519, 8.818], [2.308, 3.587, 11.124], [9.077, 8.117, 12.167], [4.372, 4.579, 21.884], [7.78, 5.774, 19.672], [2.548, 3.438, 23.53], [4.299, 4.852, 24.016], [4.266, 6.029, 20.061], [9.628, 3.212, 21.308], [4.298, 10.099, 24.03], [6.053, 5.964, 23.736], [5.859, 8.631, 21.442], [9.547, 3.434, 23.535], [0.798, 4.849, 24.016], [2.584, 8.57, 21.452], [4.225, 7.343, 21.626], [2.548, 0.712, 23.734], [9.698, 8.54, 21.511], [4.297, 8.725, 25.502], [9.517, 8.491, 17.951], [7.795, 3.477, 25.489], [4.258, 0.731, 19.337], [9.539, 1.872, 19.557], [9.549, 2.183, 25.118], [2.548, 8.686, 23.546], [4.295, 3.48, 25.487], [0.8, 10.098, 24.03], [8.717, 9.801, 16.575], [4.108, 2.09, 21.056], [9.889, 4.474, 19.665], [0.778, 5.994, 20.18], [5.921, 9.745, 19.644], [7.8, 4.85, 24.02], [0.798, 6.284, 25.547], [9.513, 9.541, 19.682], [4.299, 1.041, 25.547], [6.046, 3.44, 23.532], [6.046, 8.687, 23.547], [0.722, 4.655, 21.895], [7.751, 4.622, 21.549], [0.799, 1.04, 25.548], [0.801, 3.478, 25.487], [0.75, 9.882, 21.832], [2.549, 7.431, 25.126], [2.493, 1.652, 18.773], [7.804, 6.284, 25.55], [9.548, 0.707, 23.739], [6.051, 0.712, 23.736], [2.482, 7.193, 19.853], [5.772, 4.509, 19.663], [6.156, 1.969, 19.705], [6.288, 6.967, 20.363], [9.55, 5.962, 23.732], [9.547, 8.683, 23.545], [4.299, 6.285, 25.546], [6.033, 3.242, 21.357], [7.797, 10.097, 24.032], [6.049, 2.188, 25.117], [0.83, 9.73, 17.556], [2.578, 3.336, 21.401], [7.698, 2.047, 17.292], [5.482, 2.281, 14.887], [2.55, 2.188, 25.116], [4.327, 9.856, 21.949], [2.547, 5.964, 23.731], [4.452, 6.965, 18.247], [0.926, 2.166, 21.318], [6.203, 3.265, 18.002], [7.799, 1.038, 25.552], [9.55, 7.43, 25.126], [0.799, 8.725, 25.502], [6.05, 7.433, 25.128], [0.391, 7.036, 18.31], [7.794, 8.724, 25.503], [7.86, 2.092, 21.652], [6.208, 2.91, 12.728], [5.277, 4.352, 16.622], [3.888, 9.824, 17.632], [4.862, 1.722, 17.571], [4.012, 8.945, 14.417], [9.25, 6.866, 20.529], [9.567, 3.148, 17.794], [6.956, 0.772, 15.696], [2.536, 4.714, 19.931], [7.848, 4.536, 18.072], [2.46, 8.129, 17.797], [1.578, 5.02, 11.419], [1.824, 0.527, 12.447], [5.845, 8.479, 17.699], [7.802, 0.604, 20.092], [2.575, 7.582, 15.459], [0.872, 7.37, 21.702], [0.915, 5.563, 14.639], [2.862, 1.396, 16.614], [3.159, 3.353, 15.342], [2.352, 0.128, 14.76], [7.832, 7.433, 18.198], [0.057, 1.244, 13.778], [0.186, 10.22, 15.485], [2.725, 9.825, 19.928], [0.214, 8.237, 14.715], [7.782, 9.529, 21.813], [1.174, 3.479, 14.416], [5.777, 9.44, 15.655], [0.9, 0.536, 19.754]]}, "structure_after_r2SCAN": {"cell_angstrom": [10.5, 10.5, 31.0], "elements": "O Si O O O O Si O O O Si O O O Si O O Si O Si O Si O O O Si O Si Si O Si Si O O O O Si O O O O O Si O O O O O Si Si Si Si O O O O O O O O Si O O Si Si Si O O Si O Si O O Hf O Hf Hf Hf Hf O Hf O Hf Hf O O Hf O Hf O Hf O Hf O O Hf O O O Hf O Hf O O O O O O O O O O Hf O O O O O O O O O O O Hf Hf Hf O Hf O O Hf O O O O Hf O Hf O Hf O O O Dy O O O Dy O Dy Dy O O Dy O Dy Dy Dy O O O Dy O O O O Dy O O O Dy O Dy", "tags": "010100001001101001000101011101000010001111011110110101011011111010010011112211221221121212112222111112212221122121222111122212211112121112222121111111111111111111111111111111", "positions_angstrom": [[2.121, 7.28, 5.448], [6.983, 8.825, 9.978], [10.264, 1.556, 8.183], [5.325, 4.82, 13.915], [2.691, 8.242, 7.938], [8.355, 8.876, 7.003], [4.831, 10.38, 6.332], [0.05, 10.174, 6.223], [7.676, 3.582, 11.103], [6.27, 8.581, 8.571], [0.687, 0.964, 6.96], [3.863, 9.916, 12.303], [1.52, 2.572, 10.077], [10.127, 7.461, 5.819], [2.022, 6.599, 11.348], [0.096, 8.623, 8.235], [5.405, 4.219, 6.598], [4.584, 5.411, 10.275], [1.073, 3.748, 7.788], [0.381, 2.865, 8.942], [3.674, 9.359, 5.754], [9.122, 4.19, 11.053], [3.021, 3.514, 5.925], [8.448, 9.503, 9.904], [0.8, 4.905, 5.464], [5.746, 6.13, 12.977], [7.366, 6.399, 13.098], [4.792, 3.81, 15.12], [0.868, 6.426, 6.032], [5.611, 5.293, 11.538], [1.425, 3.586, 6.213], [3.498, 0.993, 8.555], [4.831, 1.484, 5.858], [4.603, 10.494, 7.924], [8.806, 0.615, 11.8], [6.742, 6.724, 6.841], [9.913, 8.779, 6.773], [4.023, 2.496, 8.157], [3.509, 0.607, 10.13], [0.725, 2.288, 15.925], [8.1, 2.082, 13.746], [9.235, 5.787, 11.376], [6.857, 8.356, 7.085], [3.748, 4.013, 10.336], [1.697, 7.292, 12.787], [9.803, 3.83, 9.632], [7.175, 7.389, 10.707], [1.055, 6.288, 7.651], [1.32, 7.09, 14.457], [8.261, 7.0, 11.859], [1.317, 7.613, 8.541], [9.419, 9.722, 11.199], [0.813, 2.128, 5.81], [0.475, 9.964, 11.082], [2.126, 0.716, 7.702], [5.288, 1.577, 11.739], [3.553, 6.589, 10.728], [6.137, 9.443, 6.089], [9.921, 3.291, 12.221], [1.238, 7.298, 10.116], [4.753, 0.19, 11.221], [2.505, 2.725, 12.39], [4.854, 7.361, 13.229], [5.452, 5.758, 7.212], [9.316, 1.82, 12.725], [3.242, 7.932, 6.42], [4.287, 6.706, 6.605], [5.953, 9.765, 10.75], [4.372, 2.923, 6.614], [5.309, 5.519, 8.818], [2.365, 3.602, 11.055], [9.083, 8.382, 12.135], [4.655, 4.751, 21.32], [8.076, 5.862, 19.1], [2.849, 3.616, 22.945], [4.599, 5.031, 23.431], [4.572, 6.132, 19.564], [9.933, 3.302, 20.774], [4.598, 10.278, 23.444], [6.353, 6.143, 23.15], [6.19, 8.776, 20.85], [9.848, 3.613, 22.949], [1.098, 5.028, 23.431], [2.87, 8.658, 20.888], [4.561, 7.513, 21.092], [2.848, 0.891, 23.148], [9.959, 8.667, 20.902], [4.598, 8.904, 24.916], [9.841, 8.474, 17.236], [8.095, 3.655, 24.903], [4.564, 0.869, 19.133], [9.91, 1.974, 19.036], [9.85, 2.362, 24.533], [2.848, 8.864, 22.961], [4.595, 3.659, 24.902], [1.1, 10.276, 23.444], [8.87, 9.989, 16.229], [4.421, 2.226, 20.697], [10.093, 4.587, 19.123], [1.046, 6.097, 19.665], [6.206, 9.853, 19.035], [8.101, 5.028, 23.434], [1.098, 6.462, 24.962], [9.788, 9.572, 19.068], [4.599, 1.22, 24.961], [6.346, 3.618, 22.947], [6.346, 8.866, 22.961], [1.031, 4.775, 21.328], [8.045, 4.757, 21.074], [1.099, 1.218, 24.962], [1.102, 3.657, 24.901], [1.067, 10.005, 21.225], [2.849, 7.609, 24.54], [2.864, 1.758, 18.455], [8.104, 6.462, 24.964], [9.848, 0.885, 23.153], [6.351, 0.891, 23.15], [2.784, 7.22, 19.409], [6.119, 4.621, 19.19], [6.394, 2.077, 19.309], [6.626, 7.1, 19.814], [9.85, 6.141, 23.146], [9.847, 8.862, 22.959], [4.599, 6.464, 24.96], [6.389, 3.4, 20.877], [8.097, 10.276, 23.446], [6.349, 2.366, 24.531], [1.136, 9.949, 17.16], [2.84, 3.451, 20.828], [7.948, 1.998, 17.094], [5.704, 2.497, 14.765], [2.85, 2.367, 24.53], [4.647, 10.064, 21.29], [2.848, 6.143, 23.146], [4.753, 7.114, 17.792], [1.217, 2.273, 20.811], [6.407, 3.29, 17.599], [8.099, 1.217, 24.966], [9.85, 7.609, 24.54], [1.099, 8.904, 24.916], [6.351, 7.612, 24.542], [0.702, 7.103, 17.855], [8.094, 8.903, 24.917], [8.201, 2.201, 21.043], [6.306, 3.101, 12.605], [5.167, 4.43, 16.538], [4.049, 9.755, 16.629], [5.185, 1.584, 17.222], [4.125, 9.042, 14.35], [9.509, 6.936, 20.052], [9.772, 3.242, 17.314], [7.132, 0.829, 15.405], [2.828, 4.79, 19.352], [8.031, 4.584, 17.483], [2.737, 8.225, 17.404], [1.611, 4.998, 11.462], [1.975, 0.529, 12.178], [6.204, 8.527, 17.176], [8.131, 0.732, 19.36], [2.683, 7.539, 15.235], [1.142, 7.509, 21.153], [0.899, 5.539, 14.62], [3.121, 1.304, 16.293], [3.252, 3.335, 15.069], [2.403, 0.162, 14.408], [8.179, 7.431, 17.618], [0.188, 1.32, 13.418], [0.332, 10.491, 15.201], [3.078, 9.813, 19.264], [0.196, 8.152, 15.072], [8.076, 9.704, 21.211], [1.279, 3.492, 14.135], [6.172, 9.44, 15.166], [1.169, 0.588, 19.217]]}, "notes_on_the_results": {"known_limit": "Where our DFT code holds a lanthanide's 4f shell in the core, it uses pslibrary's PAW files with an added f projector. That projector was set by agreement with VASP, so a repeat in VASP isn't wholly independent. "}, "run_times": ["melt and quench of 2 cells with the learned potential PET-MAD, 64 runs (174 atoms): 2,479 to 5,408 s each on 4 vCPUs (AMD EPYC, Intel Xeon).", "r²SCAN relaxation in our DFT code, 127 runs (174 atoms): 151 to 1,354 s each on 16 vCPUs (AMD EPYC, Intel Xeon).", "HSE06 single point in our DFT code, 4 runs (174 atoms): 646 to 1,273 s each on 16 vCPUs (AMD EPYC, Intel Xeon)."]}